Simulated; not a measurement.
{"formula": "CsK2TlI4", "space_group": "P2/m", "property": "Bader charges", "method": {"name": "r²SCAN+rVV10, with Bader's analysis of the density", "program": "our DFT code", "known_error": "In our tests on over 100 crystals, our DFT code's and VASP's mean charges of an element differed by 0.01 e in the median, and by about 0.3 e at most, in perchlorates, where our DFT code's match a calculation with all the electrons."}, "notes": ["A Bader charge is not an oxidation state: in a salt it's usually smaller, and in an alloy it also counts how the atoms share the space.", "Our own script averages the atoms' charges, and gives any maximum of the density on a bond between two like atoms of a non-metal or metalloid to those atoms.", "The values leave out spin–orbit coupling.", "The remaining notes are on the crystal's structure and ground state.", "Without spin–orbit coupling, the gap in r²SCAN+rVV10 of a halide of Tl or Pb is typically about 10% too narrow.", "With spin–orbit coupling a gap in r²SCAN+rVV10 is usually too narrow, so it needn't be nearer the real one than the gap without."], "structure": {"cell": {"a": 8.752, "b": 5.037, "c": 8.839, "beta": 109.12}, "sites": [["Cs", "1a", 0, 0, 0], ["K", "1f", 0, 0.5, 0.5], ["K", "1g", 0.5, 0, 0.5], ["Tl", "1e", 0.5, 0.5, 0], ["I", "2m", 0.2596, 0, 0.7415], ["I", "2n", 0.2692, 0.5, 0.2681]], "relaxed_in": "r²SCAN+rVV10", "starting_structure": "a calculated one from the Alexandria database"}, "values": {"mean_charges_e": {"Cs": 0.8, "K": 0.83, "Tl": 0.62, "I": -0.77}, "mean_basin_volumes_Å3": {"Cs": 40.0, "K": 23.3, "Tl": 36.3, "I": 60.4}}, "ground_state": {"method": "r²SCAN+rVV10", "program": "our DFT code", "energy_above_hull_meV_per_atom": 30, "magnetic_order": "none"}, "run_times": {"this_property": ["Our DFT code, r²SCAN+rVV10 single point with Bader charges (8 atoms, 120 k-points): 68 s on 4 vCPUs (Intel Xeon)."]}}